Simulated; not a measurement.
{"formula": "SrMnSeO6", "space_group": "P312", "property": "lattice thermal conductivity", "of": {"temperature_K": 600}, "method": {"name": "the phonons' Boltzmann equation with three-phonon, four-phonon and isotope scattering but none by spins, and wave-like tunnelling between branches, on forces from r²SCAN+U", "program": "The DFT code, phono3py 4.13 and FourPhonon 1.3, with our own scripts for the force constants", "known_error": "In our test of r²SCAN near 300 K on 44 crystals that are bonded in three dimensions, it lay typically 13% above single crystals' measured values and 50% above polycrystals', and one in ten was off by a factor of 2. None of those was a metal or a magnet, or held hydrogen."}, "notes": ["The crystal is taken as perfectly ordered, and any mixing of its elements on one kind of site, as in a solid solution, would usually lower the conductivity, and greatly if their masses differ widely.", "The conductivity is a mean over directions, for the perfect lattice as it is at 0 K, whether or not that survives to this temperature.", "The force constants were fitted to the forces in 78 randomly displaced supercells, with Born charges found by perturbation theory with PBEsol+U, on the crystal as relaxed in that, with a U of 3.9 eV on Mn.", "The strongest bonds set the cubic forces' share, which says little of a loosely held atom.", "The carriers' medians are weighted by the heat that each mode carries, and that of the free path needn't be the product of the other two. These medians follow whichever modes still carry the heat, so more scattering can raise them.", "The carriers' speed along a direction is only its part that way, and the figures that name no direction are of the mean.", "Branches are counted from the lowest at each wavevector.", "The phonons' mesh has 1,089 wavevectors, and a listed mode's share of the heat is that of all its equivalent wavevectors together. The modes nearest Γ also stand for the longer waves that the mesh misses, so their shares, and those of the lowest frequencies, depend on the mesh.", "Tunnelling between branches is in the conductivity, and is left out of the shares of the heat and of the medians.", "The heat capacity and the diffusivity too are the vibrations' alone.", "Wavevectors q are in the reciprocal axes of the conventional cell.", "The remaining notes are on the crystal's structure and ground state.", "In our tests on oxides, the gap in r²SCAN with a U missed measured ones by 0.5 eV on average, and was about as often too wide as too narrow.", "r²SCAN+U can choose the wrong magnetic order, or give one to a crystal that really has none."], "values": {"conductivity_W_per_m_K": 5.6, "conductivity_by_axis_W_per_m_K": {"a": 6.8, "b": 6.8, "c": 3.1}, "isotopically_pure_conductivity_W_per_m_K": 5.6, "conductivity_in_100_nm_grains_W_per_m_K": 4.5, "conductivity_by_axis_within_one_100_nm_grain_W_per_m_K": {"a": 5.6, "b": 5.6, "c": 2.4}, "frequency_below_which_heat_is_carried_in_100_nm_grains_cm-1": {"50%": 99, "90%": 360}, "percent_of_heat_by_the_lowest_three_branches_in_100_nm_grains": 62, "lattice_thermal_diffusivity_mm2_per_s": 1.9, "isochoric_heat_capacity_MJ_per_m3_K": 2.99, "heat_carriers": {"median_free_path_nm": 13, "median_speed_km_per_s": 3.1, "median_lifetime_ps": 4.5, "percent_of_heat_capacity_that_carries_half_the_heat": 2.3}, "heat_carriers_along_the_best_direction": {"median_speed_km_per_s": 2.4, "median_lifetime_ps": 4.4, "percent_of_heat_capacity_that_carries_half_the_heat": 1.7}, "heat_carriers_along_the_worst_direction": {"median_speed_km_per_s": 2.2, "median_lifetime_ps": 6.1, "percent_of_heat_capacity_that_carries_half_the_heat": 0.55}, "frequency_below_which_heat_is_carried_cm-1": {"50%": 88, "90%": 348}, "percent_of_heat_by_frequency_cm-1": {"0 to 50": 14, "50 to 100": 45, "100 to 150": 15, "150 to 200": 6, "200 to 250": 5, "250 to 300": 3, "300 to 350": 3, "350 to 400": 5, "over 400": 4}, "percent_of_heat_by_branch": {"1": 19, "2": 23, "3": 27, "4": 4, "5": 1, "6": 5, "7 to 27": 21}, "modes_that_carry_the_most_heat": [{"branch": 3, "at": "q = (1/11, 0, 0)", "equivalent_wavevectors": 6, "frequency_cm-1": 53, "speed_km_per_s": 7.2, "lifetime_ps": 22, "percent_of_heat": 7.8}, {"branch": 3, "at": "q = (1/11, 0, 1/9)", "equivalent_wavevectors": 12, "frequency_cm-1": 62, "speed_km_per_s": 6.6, "lifetime_ps": 7.2, "percent_of_heat": 3.8}, {"branch": 2, "at": "q = (1/11, 0, 1/9)", "equivalent_wavevectors": 12, "frequency_cm-1": 35, "speed_km_per_s": 3.5, "lifetime_ps": 17, "percent_of_heat": 2.7}, {"branch": 3, "at": "q = (0, 0, 1/9)", "equivalent_wavevectors": 2, "frequency_cm-1": 38, "speed_km_per_s": 5.4, "lifetime_ps": 31, "percent_of_heat": 2.2}, {"branch": 1, "at": "q = (1/11, 0, 1/9)", "equivalent_wavevectors": 12, "frequency_cm-1": 34, "speed_km_per_s": 4.0, "lifetime_ps": 9.5, "percent_of_heat": 1.9}, {"branch": 3, "at": "q = (1/11, 1/11, 0)", "equivalent_wavevectors": 6, "frequency_cm-1": 88, "speed_km_per_s": 6.2, "lifetime_ps": 7.8, "percent_of_heat": 1.6}, {"branch": 2, "at": "q = (1/11, 1/11, 0)", "equivalent_wavevectors": 6, "frequency_cm-1": 49, "speed_km_per_s": 4.0, "lifetime_ps": 15, "percent_of_heat": 1.2}, {"branch": 2, "at": "q = (1/11, 0, 0)", "equivalent_wavevectors": 6, "frequency_cm-1": 31, "speed_km_per_s": 4.2, "lifetime_ps": 9.7, "percent_of_heat": 1.2}], "heat_capacity_weighted_anharmonic_linewidth_percent_of_frequency": 1.9, "cubic_forces_at_classical_thermal_displacements_percent_of_harmonic": 17, "four_phonon_percent_of_heat_carrying_phonons_scattering": 9, "tunnelling_percent_of_conductivity": 6}, "structure": {"cell": {"a": 4.91, "c": 5.411}, "sites": [["Sr", "1a", 0, 0, 0], ["Mn", "1d", "1/3", "2/3", 0.5], ["Se", "1f", "2/3", "1/3", 0.5], ["O", "6l", 0.3873, 0.0145, 0.6902]], "relaxed_in": "r²SCAN+U (U = 1.7 eV on Mn)", "starting_structure": "a calculated one, made by putting other elements into a structure from the Materials Project or the Crystallography Open Database and relaxing it with the learned potential PET-OMat"}, "ground_state": {"method": "r²SCAN+U", "program": "dft", "energy_above_hull_meV_per_atom": 81, "magnetic_order": "antiferromagnetic"}, "notes_on_the_results": {"notes": ["The forces are those of the antiferromagnetic state that was calculated, at 0 K. Its spins then have less symmetry than the crystal, so the fit averages the force constants over their domains, and misses the harmonic forces by 0.9%. Heat that the spins carry is left out, and so is their scattering of phonons. That scattering would lower the lattice's part, above all where the spins are disordered. In our test at 300 K, MnF₂, MnO and MnTe, and NiO and Fe₂O₃ with a U, came out at 0.7 to 1.4 times their measured conductivities, but Cr₂O₃ at 3.4 times.", "The conductivity would be 9% higher without four-phonon scattering, and unchanged in the relaxation-time approximation.", "Our own correction for the longest sound waves, which phono3py's mesh samples poorly, gives 8% of the conductivity.", "The grains' walls are taken to scatter every phonon. The conductivity in grains includes 0.36 W/(m K) of tunnelling, which was calculated again with the walls' scattering added to the modes' widths. The values by axis within one grain include tunnelling.", "Tunnelling isn't calculated again for the mean values without four-phonon scattering and with one isotope of each element, but is held at 0.35 W/(m K).", "By the fitted force constants, the lowest optical mode at Γ is 130 cm⁻¹, moving the atoms mostly perpendicular to c, with 72% of its kinetic energy on Sr and 13% on O; and the lowest mode of the waves that double the cell, at L, is 71 cm⁻¹, moving the atoms mostly perpendicular to c, with 47% of its kinetic energy on Sr, 26% on O, 16% on Se and 11% on Mn. A mode can be low because its atoms are heavy, so these shares needn't show which atom is held most loosely.", "A separate calculation of its harmonic spectrum, by frozen waves, found no imaginary mode at its own wavevectors."]}, "run_times": {"this_property": ["Drawing of randomly displaced supercells: 2 s on 4 vCPUs (AMD EPYC).", "r²SCAN+U single point, 82 runs (spin-polarised): from 12 s (54 atoms, 6 k-points) to 43 s (90 atoms, 2×2×2 k-mesh) on 16 vCPUs (AMD EPYC), summing to 32 min.", "PBEsol+U single point (18 atoms, 40 k-points, spin-polarised): 24 s on 4 vCPUs (AMD EPYC).", "PBEsol+U single point (18 atoms, 168 k-points, spin-polarised): 15 s on 16 vCPUs (AMD EPYC).", "PBEsol+U relaxation (18 atoms, 40 k-points, spin-polarised, 6 steps): 14 s on 16 vCPUs (AMD EPYC).", "PBEsol+U single point with band energies, 3 runs (18 atoms, 168 k-points, spin-polarised): from 16 s (bands at 10 k-points) to 29 s (bands at 95 k-points) on 16 vCPUs (AMD EPYC), summing to 70 s.", "PBEsol+U DFPT permittivity and Born charges with their ground state (18 atoms, 72 k-points, further k-points of its own for the field's response, spin-polarised): 41 s on 16 vCPUs (AMD EPYC).", "phono3py and FourPhonon, phonon Boltzmann transport with three-phonon scattering and randomly sampled four-phonon processes, after a fit of force constants to given forces (9 atoms, 1,089 three-phonon q-points): 3.5 min on 16 vCPUs (Intel Xeon).", "Together these used 10 vCPU-hours."]}}